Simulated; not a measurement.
{"material": "perovskite KTaO₃ with 1 Nb for Ta in 8 formula units, stress-free", "wanted": "its permittivity, soft modes and gap, as a capacitor's dielectric", "series": ["perovskite KTaO₃ with n times 1 Nb for Ta, with its cations in a quasi-random order, stress-free: the share changes"], "method": "Plane-wave PAW DFT in VASP 6.6.1 (a patched build, r10), at 0 K and without spin, in a neutral periodic cell, K₈Ta₇NbO₂₄. It has a cutoff of 600 eV, mostly the GW potentials, a correction for Pulay stress, and 8 k-points, moved a quarter of a step off Γ. The learned potential PET-MAD searched for distortions from 34 shaken starts, and PBEsol relaxed its lowest minimum. Each functional relaxed the atoms and the lattice itself, and went on downhill wherever a vibration at Γ was unstable, alone or with a strain, whose stiffness was taken from the learned potential. So only distortions with this cell's period were tried. Force constants are by central differences: along all 117 directions in PBEsol, and along the soft and polar ones (24 in r²SCAN+rVV10 and 30 in the LDA) in the others, with PBEsol's between the rest. Optical permittivities and Born charges are by perturbation theory, which VASP doesn't have for meta-GGAs. So each permittivity that is labelled r²SCAN+rVV10 has that functional's structure and forces, but PBEsol's optical part and Born charges on that structure. For fields of 1 MV/cm, the atoms are relaxed at fixed strain under the field's forces on their zero-field Born charges, with the symmetry that the field leaves. Gaps are on a finer mesh through Γ. A hybrid's is for the r²SCAN+rVV10 structure, as PBEsol's gap there plus the hybrid's change from it on a coarse mesh. The dielectric-dependent hybrid is PBE0 with its share of exact exchange set to 1 over PBEsol's mean optical permittivity there.", "definitions": "Permittivities are relative and at fixed strain, for one domain with classical ions at 0 K, and have no part from moving walls, hopping defects or carriers. a, b and c are the conventional axes of the ideal perovskite structure, as this cell deforms them. Where it shears them, values along a, b and c are along the three perpendicular directions that lie nearest to them. A mean is a third of the trace. A numerical range is for every force constant being 0.1 eV/Å² stiffer or softer, and a permittivity is given as over a value where a direction that carries a dipole is too flat to resolve. The permittivity between two fields is the change in electric displacement over the change in field, each applied to the relaxed cell. An axis's soft mode is the lowest transverse vibration that gives at least a tenth of the ions' permittivity along it, or else the one that gives most. Where several give about a tenth, a slight change in the forces can change which that is. A negative frequency is an imaginary one. A polar distortion is one that allows a polarisation which the ions on their ideal sites wouldn't, and may be only a dopant's off-centring. Shifts are from the nearest ideal sites, less the anions' mean shift. Their polarisation has no part from the electrons, and includes that of the atoms that move around a dopant or vacancy, which isn't ferroelectricity. Space groups hold within 0.012 Å, and coordinations are Hoppe's effective ones. A cell's framework is the bonds of the cations on Ta's sites, up to 1.3 times each one's mean length. The cell counts as its phase while it keeps most of the ideal framework's bonds, gains few others, and keeps roughly its shape, so it may be tilted, distorted, or rebuilt around a dopant.", "known_errors": ["Against measurements, where the first method is judged by marks that were set beforehand. In these checks alone, a cell with any polar distortion counts as having a 1/ε of 0, since none of the measured crystals is ferroelectric.", "1/ε of titanates and KTaO₃ at room temperature, in r²SCAN+rVV10, PBEsol and the LDA: 5 values are off by a mean 46%, 61% and 32%, or with signs −43%, −61% and −12% (mark 20%). That misses. Scored again afterwards, with each polar cell's own permittivity: 5 values are off by a mean 36%, 42% and 32%, or with signs −33%, −41% and −12%.", "1/ε of rutile, titanates and BaZrO₃ under 50 K, in r²SCAN+rVV10, PBEsol and the LDA: 6 values are off by a mean 32%, 49% and 31%, or with signs −27%, −49% and −2.7% (mark 20%). That misses.", "1/ε between undoped oxides or their axes, in r²SCAN+rVV10, PBEsol and the LDA: 20 changes are off by 23%, 24% and 26% of their mean size (mark 50%); the sign is right in 20, 20 and 20 of 20 (mark 80%). That passes. Scored again afterwards, with each polar cell's own permittivity: 20 changes are off by 24%, 26% and 26% of their mean size; the sign is right in 20, 19 and 20 of 20.", "1/ε with doping or alloying, in rutile, perovskites and MgO, where Al in rutile has only a sign, in r²SCAN+rVV10, PBEsol and the LDA: 7 changes are off by 132%, 122% and 136% of their mean size (mark 50%); the sign is right in 8, 5 and 7 of 10 (mark 80%). That misses. Scored again afterwards, with each polar cell's own permittivity: 7 changes are off by 62%, 72% and 63% of their mean size; the sign is right in 8, 6 and 7 of 10.", "Whether a crystal, alloy or strained film is ferroelectric when cold, in r²SCAN+rVV10, PBEsol and the LDA: it's right in 17, 15 and 17 of 19 (mark 80%). That passes.", "SrTiO₃'s permittivity between ±1 MV/cm at room temperature, from a fit that is probably extrapolated, and which of two directions in rutile a field lowers more, in r²SCAN+rVV10, PBEsol and the LDA: 1 value is off by 39%, 54% and 17%, or with signs 39%, 54% and 17% (mark 30%); the sign is right in 1, 1 and 1 of 1 (mark 100%). That misses.", "Undoped oxides' soft modes at room temperature, in r²SCAN+rVV10, PBEsol and the LDA: 11 values are off by a mean 17%, 27% and 15%, or with signs −14%, −27% and −9% (mark 15%). That misses.", "Undoped oxides' lattice constants at room temperature, in r²SCAN+rVV10, PBEsol and the LDA: 12 values are off by a mean 0.2%, 0.3% and 1.2%, or with signs −0.2%, −0.3% and −1.2% (mark 0.5%). That passes.", "Undoped oxides' optical permittivity, which for the first method is PBEsol's on its structure, in r²SCAN+rVV10, PBEsol and the LDA: 7 values are off by a mean 15%, 16% and 15%, or with signs 15%, 16% and 15% (mark 10%). That misses.", "Undoped oxides' gaps, mostly optical ones, in HSE06, the dielectric-dependent hybrid, r²SCAN+rVV10, PBEsol and the LDA: 18 values are off by a mean 8%, 6%, 29%, 42% and 40%, or with signs −2.6%, 3.0%, −29%, −42% and −40% (mark 10%); 11 changes are off by 38%, 20%, 38%, 48% and 43% of their mean size (mark 50%); the sign is right in 10, 11, 10, 9 and 10 of 11 (mark 80%). That passes.", "A ferroelectric cell's permittivity is that of one frozen domain. So a dopant or strain that makes it more polar can lower it here, and yet raise it at room temperature, by bringing the Curie point nearer. No such permittivity has a check against measurements.", "A finer k-mesh moved a soft mode's force constant by up to 0.1 eV/Å² in rutile, anatase and SrTiO₃, which is about 3% of a permittivity of 100, and 30% of one of 1,000. Equivalent axes can differ by as much. Four cases were repeated whole on finer meshes, which moved their gaps by under 1%.", "In the first 63 repeats in Quantum ESPRESSO, with other potentials, PBEsol's 1/ε differed by a median 3%. Soft crystals differed more: KTaO₃'s permittivity was about 330 here and 2,500 there, and BaO's 109 and 75.", "A doped cell is one arrangement, and not an average over them. So the arrangement, and the cell's shape, can decide the sign of a change, and of a trend with the share.", "The learned potential slightly favours polar forms. Of the first 135 cells that were searched again from another seed, two ended lower, by 1 and 4 meV per formula unit. "], "doubts": ["Some of these results are doubtful; see the notes after them."], "optical_permittivity_along_a_b_c": {"PBEsol on the r²SCAN+rVV10 structure": [5.54, 5.54, 5.54], "PBEsol": [5.53, 5.53, 5.53], "LDA": [5.58, 5.58, 5.58]}, "along c (the most polarisable axis in PBEsol)": {"static_permittivity's_numerical_range": {"r²SCAN+rVV10": [246, 295], "PBEsol": [254, 306], "LDA": [349, 510]}}, "its_share_of_the_ions'_permittivity": {"r²SCAN+rVV10": [0.6, 0.6, 0.6], "PBEsol": [0.68, 0.68, 0.68], "LDA": [0.59, 0.59, 0.59]}, "the_cell's_lowest_and_highest_optical_vibration_per_cm": {"PBEsol": [57, 916]}, "gap_eV": {"r²SCAN+rVV10": 2.51, "PBEsol": 2.06, "LDA": 1.98, "HSE06": 3.47, "dielectric-dependent hybrid": 3.63}, "dielectric-dependent_hybrid's_share_of_exact_exchange": 0.181, "space_group": {"r²SCAN+rVV10": "R3m, with a polar distortion", "PBEsol": "R3m, with a polar distortion", "LDA": "Pm-3m"}, "a_b_c_A": {"r²SCAN+rVV10": [3.984, 3.984, 3.984], "PBEsol": [3.988, 3.988, 3.988], "LDA": [3.957, 3.957, 3.957]}, "angles_deg": {"r²SCAN+rVV10": [90.0, 90.0, 90.0], "PBEsol": [90.0, 90.0, 90.0], "LDA": [90.0, 90.0, 90.0]}, "volume_per_formula_unit_A3": {"r²SCAN+rVV10": 63.21, "PBEsol": 63.42, "LDA": 61.97}, "mean_polar_shift_of_Ta_along_a_b_c_A": {"r²SCAN+rVV10": [-0.013, 0.013, -0.013], "PBEsol": [-0.017, 0.017, -0.017], "LDA": [0.0, 0.0, 0.0]}, "mean_angle_at_the_anions_that_join_octahedra_deg": {"r²SCAN+rVV10": 178.6, "PBEsol": 178.2, "LDA": 180.0}, "what_explains_them_in_r²SCAN+rVV10": {"by_element": {"K": {"mean_bond_A": 2.817, "shortest_bond_A": 2.799, "coordination": 12.0, "largest_shift_A": 0.02, "mean_PBEsol_born_charge_along_a_b_c_e": [1.15, 1.15, 1.15]}, "Ta": {"mean_bond_A": 1.991, "shortest_bond_A": 1.948, "coordination": 6.0, "largest_shift_A": 0.04, "mean_PBEsol_born_charge_along_a_b_c_e": [8.78, 8.78, 8.78]}, "Nb": {"mean_bond_A": 1.988, "shortest_bond_A": 1.949, "coordination": 5.9, "largest_shift_A": 0.07, "mean_PBEsol_born_charge_along_a_b_c_e": [8.74, 8.74, 8.74]}, "O": {"largest_shift_A": 0.01, "mean_PBEsol_born_charge_along_a_b_c_e": [-3.31, -3.31, -3.31]}}, "framework's_bonds": {"ideal": 48, "lost": 0, "new": 0}, "valence_edge": {"over_the_mean_potential_at_the_oxygen_cores_eV": 122.26, "elements'_shares": {"O": 1.0}}, "conduction_edge": {"over_the_mean_potential_at_the_oxygen_cores_eV": 124.77, "elements'_shares": {"Ta": 0.67, "Nb": 0.26, "O": 0.05}}}, "changes": {"from": "perovskite KTaO₃, stress-free", "1000 over the mean static permittivity": {"r²SCAN+rVV10": -0.8, "PBEsol": 0.6, "LDA": -3.8, "methods_agree_on_the_sign": "no"}, "the gap, in eV": {"r²SCAN+rVV10": -0.11, "PBEsol": -0.06, "LDA": -0.12, "HSE06": -0.11, "dielectric-dependent hybrid": -0.13, "methods_agree_on_the_sign": "yes"}}, "second_code": {"method": "PBEsol in Quantum ESPRESSO 7.5, with PseudoDojo's norm-conserving potentials at 100 Ry, on VASP's PBEsol structure and k-points. It has its own optical permittivity, Born charges and forces, with the ions free only along VASP's responses to fields. A negative inverse means that this structure is unstable there.", "1000_over_each_principal_static_permittivity": {"VASP": [3.4, 3.4, 4.1], "Quantum ESPRESSO": [1.0, 1.0, 1.7]}, "mean_optical_permittivity": {"VASP": 5.53, "Quantum ESPRESSO": 5.46}, "its_pressure_less_VASP's_GPa": -1.3}, "r²SCAN+rVV10_structure": {"cell_A": [[7.967, 0.0, 0.0], [0.0, 7.967, 0.0], [0.0, 0.0, 7.967]], "fractional_positions": {"K": "0.9998 0.0006 0.9994; 0.9996 0.0005 0.4996; 0.9996 0.5004 0.9995; 0.9994 0.5006 0.4994; 0.4993 0.0007 0.9993; 0.4994 0.0006 0.4998; 0.4994 0.5002 0.9994; 0.4995 0.5004 0.4996", "Ta": "0.2496 0.2504 0.2459; 0.2495 0.7504 0.2496; 0.2496 0.7541 0.7496; 0.7496 0.2505 0.2496; 0.7459 0.2504 0.7496; 0.7494 0.7506 0.2494; 0.7496 0.7504 0.7495", "Nb": "0.2456 0.2544 0.7456", "O": "0.2509 0.2491 0.0014; 0.0006 0.2497 0.2511; 0.2503 0.9994 0.2511; 0.2508 0.2492 0.5011; 0.0011 0.2492 0.7508; 0.2509 0.9986 0.7509; 0.2503 0.7489 0.0006; 0.0002 0.7497 0.2503; 0.2503 0.4994 0.2511; 0.2503 0.7489 0.5006; 0.0006 0.7489 0.7503; 0.2508 0.4989 0.7508; 0.7511 0.2497 0.0006; 0.5006 0.2497 0.2511; 0.7503 0.9998 0.2503; 0.7511 0.2497 0.5006; 0.5014 0.2491 0.7509; 0.7511 0.9994 0.7503; 0.7503 0.7497 0.0002; 0.5002 0.7497 0.2503; 0.7503 0.4998 0.2503; 0.7503 0.7497 0.5002; 0.5006 0.7489 0.7503; 0.7511 0.4994 0.7503"}}, "notes_on_the_results": {"doubts": ["The cell has a polar distortion in r²SCAN+rVV10 and PBEsol but not in the LDA, so their static permittivities lie on opposite sides of a polar instability.", "The two codes differ by over 25% on a principal 1/ε, since a mode so soft depends on the potentials.", "In r²SCAN+rVV10 and PBEsol a field of 1 MV/cm seems to switch the cell to another polarisation or form, which may even lie slightly lower, so the permittivity between the fields includes that jump, and may not be reversible.", "In r²SCAN+rVV10 and PBEsol the cell is polar, so its permittivity may be a frozen ferroelectric's, and far from that at room temperature."]}, "run_times": ["a search with the learned potential PET-MAD, 3 runs (20 to 40 atoms): 94 to 183 s each on 16 vCPUs (AMD EPYC).", "PBEsol permittivity and Born charges by perturbation theory in Quantum ESPRESSO (40 atoms): 2,181 s on 32 vCPUs (AMD EPYC).", "PBEsol forces on displaced atoms in Quantum ESPRESSO, 3 runs (40 atoms): 480 to 600 s each on 32 vCPUs (AMD EPYC)."]}